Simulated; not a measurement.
{"formula": "KNiAsO4·H2O", "space_group": "Pmn2_1", "property": "relaxed structure and formation energy", "method": {"name": "r²SCAN+U (U = 2.4 eV on Ni)", "program": "dft", "known_error": "On oxides and halides with a U in our tests, it missed measured formation enthalpies by 0.03 eV per atom and volumes by 1% on average. Its competing phases and elements may have used any of our builds. Put on one zero, their energies agreed within 0.13 meV per atom in nine of ten, but about one magnetic run in fifty ended in another state."}, "notes": ["A learned potential took the relaxation's first steps, and DFT finished it. No distortion of lower symmetry was looked for, except any that an order of spins or orbitals brings, so the crystal may be unstable against one.", "The hull is built from a list of measured and predicted phases of these elements, in the same method. Most of those were relaxed by a learned potential and then loosely by DFT, which in a few left the potential's cell as it was.", "The energies of the metals with a U, and of O₂, F₂ and Cl₂, each have a shift that is fitted to measured formation enthalpies.", "The formation energy leaves out zero-point energy, which matters with so much hydrogen.", "A label such as O1 counts that element's sites, in the structure's order.", "Our list of phases has no other structure of this formula, so none was compared.", "In our tests on oxides of divalent Mn or Ni, the gap in r²SCAN with a U was mostly too narrow, by up to 1.8 eV.", "r²SCAN+U can choose the wrong magnetic order, or give one to a crystal that really has none."], "values": {"formation_energy_eV_per_atom": -1.505, "energy_above_hull_meV_per_atom": 3, "band_gap_eV": 4.04, "gap_is_direct": false, "least_direct_gap_eV": 4.07, "density_g_per_cm3": 3.68, "volume_Å3_per_atom": 11.48, "magnetic_order": "antiferromagnetic", "kind_of_order_is_decided_in_this_method": true, "net_moment_μB_per_formula_unit": 0.0, "dimensions_of_bonding": 3, "is_polar": true, "nearest_neighbours_Å": {"H–O": 0.98, "As–O": 1.67, "Ni–O": 2.02, "K–O": 2.67}, "neighbours": {"K": "8 O at 2.67 to 3.23 Å [1 more O at 3.51 Å]", "Ni": "6 O at 2.02 to 2.17 Å [NiO₆ octahedron, angles 75 to 96°]", "H": "1 O at 0.98 Å, facing 1 O at 2.02 Å (O–H···O 148°)", "As": "4 O (1 at 1.67, 1 at 1.68 and 2 at 1.72 Å) [AsO₄ tetrahedron, angles 100 to 112°]", "O1": "2 H at 0.98 Å (106° apart), 1 Ni at 2.11 Å and 1 K at 2.91 Å", "O2": "1 As at 1.68 Å, 1 Ni at 2.02 Å (As–O–Ni 130°) and 1 K at 3.05 Å", "O3": "1 As at 1.67 Å and 4 K (1 at 2.67, 1 at 2.71 and 2 at 2.85 Å)", "O4": "1 As at 1.72 Å, 2 Ni at 2.05 and 2.17 Å and 1 K at 3.23 Å"}, "shortest_distances_of_other_pairs_Å": {"K–As": 3.48, "Ni–Ni": 3.72, "K–Ni": 3.75, "K–K": 3.8}, "lowest_mixture_of_other_formulas": [{"formula": "KNiAsO4", "space_group": "R-3", "share_of_atoms": 0.56, "formation_energy_eV_per_atom": -1.683, "structure_is_from": "the Materials Project"}, {"formula": "Ni3(AsO4)2·8H2O", "space_group": "C2/m", "share_of_atoms": 0.247, "formation_energy_eV_per_atom": -1.226, "structure_is_by_analogy": true}, {"formula": "K3AsO4·7H2O", "space_group": "P2_1", "share_of_atoms": 0.193, "formation_energy_eV_per_atom": -1.358, "structure_is_by_analogy": true}], "energy_above_that_mixture_meV_per_atom": 3}, "structure": {"cell": {"a": 5.641, "b": 8.417, "c": 4.838}, "sites": [["K", "2a", 0, 0.0471, 0], ["Ni", "2a", 0, 0.4864, 0.1337], ["H", "4b", 0.1381, 0.3103, 0.5373], ["As", "2a", 0, 0.7126, 0.5623], ["O", "2a", 0, 0.2956, 0.4178], ["O", "2a", 0, 0.6882, 0.9071], ["O", "2a", 0, 0.9068, 0.4947], ["O", "4b", 0.2344, 0.6171, 0.4061]], "relaxed_in": "r²SCAN+U (U = 2.4 eV on Ni)", "before_relaxation": {"source": "a calculated one from the Open Quantum Materials Database", "space_group": "Pmn2_1", "cell": {"a": 5.572, "b": 8.172, "c": 4.769}, "sites": [["K", "2a", 0, 0.0504, 0], ["Ni", "2a", 0, 0.4855, 0.1426], ["H", "4b", 0.142, 0.3055, 0.5497], ["As", "2a", 0, 0.7196, 0.5669], ["O", "2a", 0, 0.2916, 0.4262], ["O", "2a", 0, 0.6955, 0.9217], ["O", "2a", 0, 0.9217, 0.4941], ["O", "4b", 0.2404, 0.6194, 0.4061]]}}, "notes_on_the_results": {"notes": ["Through its 6 O, Ni shares an edge with 1 As, and corners with 4 Ni (Ni–O–Ni 124°) and 3 As. Through its 4 O, As shares an edge with 1 Ni, and corners with 3 Ni. That count leaves out K.", "The formation energy is relative to bcc K, Ni's fitted energy, H₂ molecules, black As (not its usual form) and O₂'s fitted energy.", "Occupations of the d shells' natural orbitals, out of 1 for each spin, with U = 2.4 eV on Ni: Ni, majority 1.00 × 5 and minority 1.00 × 3, 0.13 × 2.", "The band gap is indirect, from the zone-boundary point k = (0, 0.5, 0.5) to Γ. The least direct gap lies at Γ. Here k is in the reciprocal axes of the conventional cell."]}, "run_times": {"relaxation_and_ground_state": ["The learned potential PET-OMat, first guess at the structure, which DFT may not use (20 atoms): 7 s on 4 vCPUs (Intel Xeon).", "r²SCAN+U single point, 11 runs: from 14 s (20 atoms, 36 k-points, light settings) to 34 s (40 atoms, 18 k-points, spin-polarised, light settings) on 4 vCPUs (Intel Xeon), summing to 4.8 min.", "r²SCAN+U single point, 8 runs (spin-polarised): from 12 s (40 atoms, 24 k-points, light settings) to 37 s (20 atoms, 180 k-points) on 16 vCPUs (Intel Xeon), summing to 2.7 min.", "r²SCAN+U relaxation (20 atoms, 36 k-points, spin-polarised, 6 steps): 10 s on 16 vCPUs (AMD EPYC).", "r²SCAN+U single point with band energies, 2 runs (20 atoms, 180 k-points, spin-polarised): 38 s (bands at 25 k-points) and 56 s (bands at 96 k-points) on 16 vCPUs (Intel Xeon).", "Together these used 90 vCPU-minutes."]}}